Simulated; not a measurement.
{"material": "KTa₀.₂₅Nb₀.₇₅O₃/LaGa₀.₂₅Sc₀.₇₅O₃ on LaGa₀.₂₅Sc₀.₇₅O₃(001)", "family": "junctions of perovskite oxides", "design": {"substrate": "LaGa0.25Sc0.75O3", "face": "001", "first": "KTa0.25Nb0.75O3", "second": "LaGa0.25Sc0.75O3"}, "junction": "KTa₀.₂₅Nb₀.₇₅O₃/LaGa₀.₂₅Sc₀.₇₅O₃ on LaGa₀.₂₅Sc₀.₇₅O₃(001)", "structure": "perovskite", "substrate": "LaGa₀.₂₅Sc₀.₇₅O₃", "face": "(001)", "method": {"program": "dft", "version": "0.2.0 for most permittivities and relaxations of superlattices", "settings": "PAW at 520 eV. Each layer is relaxed in r²SCAN as a strained bulk crystal. Its band edges are those of a dielectric-dependent hybrid, which is PBE0 with its share of exact exchange set once to the inverse of the layer's electronic permittivity in r²SCAN. r²SCAN adds the shifts from a finer k-mesh and from spin–orbit coupling. The potentials at the atoms of an r²SCAN superlattice line up the two layers, whose middles are held while the interfaces relax, and the barriers are the mean of its two interfaces'."}, "check_against_measurements": {"summary": "The barrier for holes was compared with five measured junctions (Schafranek et al., 2011; Treske et al., 2015; Baniecki et al., 2017; Kim et al., 2019; Hoffmann et al., 2026), which are too few for a verdict. Two of the five are photoemission values that their authors think 0.3 and 0.4 eV too small, and two more junctions were left out since laboratories disagree. Its mean error was 0.58 eV in a value, more than the measured values' mean size of 0.34 eV, and 0.43 eV in a change between two junctions, which beats predicting no change (0.73 eV) only through one of the five. Two barriers calculated as 1.1 eV were measured as 0.16 and 0.30 eV, and one calculated as −0.54 eV as 0.15 eV. HSE06, which hadn't been chosen beforehand, did better on the same five, with 0.37 eV in a value and 0.16 eV in a change. The barrier for electrons did worse than predicting no change, with a mean error of 1.2 eV on six junctions, whose values were derived from valence offsets and gaps, or from tunnelling fits that their authors call underestimates (Kim et al., 2017 and 2019; Cho et al., 2021). Alloys and the gaps are unchecked.", "properties": {"barrier for holes": {"bar": "missed, with too few cases, an error in a change of 0.43 eV, against a bar of 0.35 and 0.73 for predicting no change, and an error in a value of 0.58 eV, against a bar of 0.17", "least_change_taken_as_resolved": "0.75 eV"}}, "failed": {"barrier for electrons": "an error in a change of 0.83 eV, against a bar of 0.13 and 0.27 for predicting no change"}}, "warnings": "An alloy is one small ordered cell, the interfaces are undoped, and the atoms don't vibrate. Whether a layer could be grown, or would relax its strain, separate or take another structure, is untested. Each bulk layer keeps a centre of inversion, so a ferroelectric is calculated unpolarised. The superlattice's free planes can polarise. In five junctions with a titanate, barring their moves in the plane changed the r²SCAN line-up by up to 0.05 eV. Relaxed in the DFT code's r²SCAN, eleven alloys' lattice constants lay from 0.1% below to 0.8% above the interpolated ones, so an alloy's strains can be out by that much. Two B cations in equal amounts are in rock-salt order, whose gap may be far from a random alloy's. The layers share an AO plane at one interface and a BO₂ plane at the other, and the barriers are the mean of the two. Those planes leave no charge even where the cations' valences differ, so any electron gas is left out.", "definitions": "The barrier for electrons is the second layer's conduction edge less the first's, and that for holes is the first's valence edge less the second's. Of the four methods, the last is the result, and the only one that the check against measurements speaks of. The substrate only sets the lattice in the plane. Strain is positive under tension, against a lattice that in an alloy is interpolated linearly between calculated ones.", "barriers_from_the_first_layer_into_the_second_eV": {"r²SCAN": {"electrons": 2.704, "holes": -0.038}, "HSE06": {"electrons": 3.172, "holes": -0.027}, "dielectric-dependent hybrid": {"electrons": 3.208, "holes": 0.181}, "that hybrid with spin–orbit coupling": {"electrons": 3.235, "holes": 0.175}}, "calculated_alignment": "straddling (type I)", "layers": [{"material": "KTa₀.₂₅Nb₀.₇₅O₃", "is_an_ordered_model_of_an_alloy": true, "strains_along_the_cell_vectors_in_the_plane_percent": [0.5, 0.5], "principal_strains_in_the_plane_percent": [0.5, 0.5], "strain_along_the_growth_percent": -0.18, "mean_bonds_A": {"Ta–O": 2.001, "Nb–O": 2.003}, "mean_B_O_B_angles_degrees": {"in the plane": 180.0, "across the plane": 180.0}, "electronic_permittivity_r2scan": 5.54, "share_of_exact_exchange": 0.18, "orbitals_of_the_edges_r2scan": {"valence": {"O 2p": 1.0}, "conduction": {"Ta 5d": 0.016, "Nb 4d": 0.984}}, "gap_eV": {"r²SCAN": 1.963, "HSE06": 2.847, "dielectric-dependent hybrid": 3.002, "that hybrid with spin–orbit coupling": 2.98}, "structure_before_relaxing_A": {"symbols": ["O", "O", "O", "O", "O", "O", "O", "O", "O", "O", "O", "O", "Ta", "Nb", "Nb", "Nb", "K", "K", "K", "K"], "cell": [[5.677, 0.0, 0.0], [0.0, 5.677, 0.0], [0.0, 0.0, 7.965335]], "positions": [[1.277325, 1.561175, -0.199131], [4.115825, 1.277325, 0.199131], [1.561175, 4.399675, -0.199131], [4.399675, 4.115825, 0.199131], [0.283854, 0.0, 1.991334], [2.554646, 2.8385, 1.991334], [1.277325, 1.561175, 4.181798], [4.115825, 1.277325, 3.783537], [1.561175, 4.399675, 4.181798], [4.399675, 4.115825, 3.783537], [-0.283854, 0.0, 5.974001], [3.122354, 2.8385, 5.974001], [0.0, 0.0, 0.0], [2.8385, 2.8385, 0.0], [0.0, 0.0, 3.982667], [2.8385, 2.8385, 3.982667], [2.8385, 0.0, 1.991334], [0.0, 2.8385, 1.991334], [2.8385, 0.0, 5.974001], [0.0, 2.8385, 5.974001]]}, "structure_after_relaxing_A": {"symbols": ["O", "O", "O", "O", "O", "O", "O", "O", "O", "O", "O", "O", "Ta", "Nb", "Nb", "Nb", "K", "K", "K", "K"], "cell": [[5.677, 0.0, 0.0], [0.0, 5.677, 0.0], [-8e-06, -9e-06, 7.974946]], "positions": [[1.417634, 1.417617, 7.974948], [4.259365, 1.417634, -1e-06], [1.417627, 4.259357, 7.974947], [4.259358, 4.259374, -2e-06], [8e-06, 3e-06, 1.992679], [2.838496, 2.838505, 1.993209], [1.419316, 1.419319, 3.987472], [4.257709, 1.419295, 3.987473], [1.419282, 4.257695, 3.987473], [4.257676, 4.257671, 3.987474], [5.676983, -1.2e-05, 5.982267], [2.838496, 2.838486, 5.981737], [0.0, -0.0, 0.0], [2.8385, 2.8385, 0.0], [-4e-06, -5e-06, 3.987473], [2.838496, 2.838495, 3.987473], [2.838506, -3e-06, 1.996856], [-0.0, 2.838496, 1.996844], [2.838486, -7e-06, 5.97809], [-8e-06, 2.838494, 5.978102]]}}, {"material": "LaGa₀.₂₅Sc₀.₇₅O₃", "is_an_ordered_model_of_an_alloy": true, "strains_along_the_cell_vectors_in_the_plane_percent": [0.0, 0.0], "principal_strains_in_the_plane_percent": [0.0, 0.0], "strain_along_the_growth_percent": 0.02, "mean_bonds_A": {"Ga–O": 2.016, "Sc–O": 2.092}, "mean_B_O_B_angles_degrees": {"in the plane": 151.5, "across the plane": 150.3}, "electronic_permittivity_r2scan": 4.64, "share_of_exact_exchange": 0.216, "orbitals_of_the_edges_r2scan": {"valence": {"O 2p": 0.97, "La 5p": 0.009, "La 5d": 0.012}, "conduction": {"O 2p": 0.033, "Sc 3d": 0.555, "La 5d": 0.111, "La 4f": 0.298}}, "gap_eV": {"r²SCAN": 4.628, "HSE06": 5.992, "dielectric-dependent hybrid": 6.391, "that hybrid with spin–orbit coupling": 6.39}, "structure_before_relaxing_A": {"symbols": ["O", "O", "O", "O", "O", "O", "O", "O", "O", "O", "O", "O", "Ga", "Sc", "Sc", "Sc", "La", "La", "La", "La"], "cell": [[5.677, 0.0, 0.0], [0.0, 5.677, 0.0], [0.0, 0.0, 8.028]], "positions": [[1.277325, 1.561175, -0.200712], [4.115825, 1.277325, 0.200712], [1.561175, 4.399675, -0.200712], [4.399675, 4.115825, 0.200712], [0.283833, 0.0, 2.007], [2.554667, 2.8385, 2.007], [1.277325, 1.561175, 4.214712], [4.115825, 1.277325, 3.813288], [1.561175, 4.399675, 4.214712], [4.399675, 4.115825, 3.813288], [-0.283833, 0.0, 6.021], [3.122333, 2.8385, 6.021], [0.0, 0.0, 0.0], [2.8385, 2.8385, 0.0], [0.0, 0.0, 4.014], [2.8385, 2.8385, 4.014], [2.8385, 0.0, 2.007], [0.0, 2.8385, 2.007], [2.8385, 0.0, 6.021], [0.0, 2.8385, 6.021]]}, "structure_after_relaxing_A": {"symbols": ["O", "O", "O", "O", "O", "O", "O", "O", "O", "O", "O", "O", "Ga", "Sc", "Sc", "Sc", "La", "La", "La", "La"], "cell": [[5.677, 0.0, 0.0], [0.0, 5.677, 0.0], [0.017156, -0.01549, 8.02929]], "positions": [[1.203455, 1.575474, 7.65895], [4.102308, 1.188524, 0.379659], [1.591848, 4.472986, 7.64963], [4.490702, 4.086036, 0.37034], [0.514294, 0.128542, 1.950138], [2.325962, 2.982395, 1.999599], [1.155444, 1.685163, 4.40455], [3.99611, 1.134347, 3.611837], [1.698046, 4.527163, 4.417453], [4.538712, 3.976347, 3.62474], [5.179862, -0.144032, 6.079152], [3.368194, 2.679115, 6.029691], [-0.0, 0.0, 0.0], [2.8385, 2.8385, 0.0], [0.008578, -0.007745, 4.014645], [2.847078, 2.830755, 4.014645], [2.896204, -0.204076, 1.977484], [-0.037069, 2.614824, 1.971195], [2.797953, 0.188586, 6.051806], [0.054225, 3.046686, 6.058095]]}}], "superlattice": {"thicknesses_A": {"KTa₀.₂₅Nb₀.₇₅O₃": 21.9, "LaGa₀.₂₅Sc₀.₇₅O₃": 26.1}, "atoms_held": [1, 3, 6, 8, 11, 14, 17, 20, 23, 26, 29, 31, 34, 36, 39, 42, 45, 48, 51, 53, 56, 59, 63, 66, 70, 73, 76, 79, 82, 85, 89, 92, 95, 98, 102, 105, 108, 111, 115, 118], "structure_before_relaxing_A": {"symbols": ["O", "O", "O", "O", "O", "O", "O", "O", "O", "O", "O", "O", "O", "O", "O", "O", "O", "O", "O", "O", "O", "O", "O", "O", "O", "O", "O", "O", "O", "O", "O", "O", "O", "Ta", "Ta", "Ta", "Nb", "Nb", "Nb", "Nb", "Nb", "Nb", "Nb", "Nb", "K", "K", "K", "K", "K", "K", "K", "K", "K", "K", "K", "O", "O", "O", "O", "O", "O", "O", "O", "O", "O", "O", "O", "O", "O", "O", "O", "O", "O", "O", "O", "O", "O", "O", "O", "O", "O", "O", "O", "O", "O", "O", "O", "O", "O", "O", "O", "O", "O", "O", "Ga", "Ga", "Ga", "Sc", "Sc", "Sc", "Sc", "Sc", "Sc", "Sc", "Sc", "Sc", "Sc", "La", "La", "La", "La", "La", "La", "La", "La", "La", "La", "La", "La", "La"], "cell": [[5.677, 0.0, 0.0], [0.0, 5.677, 0.0], [0.055735, -0.050367, 48.026294]], "positions": [[1.417642, 1.417626, 2e-06], [1.417634, 1.417617, 7.974948], [1.417626, 1.417608, 15.949894], [4.259357, 1.417625, 7.974945], [4.259349, 1.417616, 15.949891], [1.417635, 4.259366, 1e-06], [1.417627, 4.259357, 7.974947], [1.417619, 4.259348, 15.949893], [4.25935, 4.259365, 7.974944], [4.259342, 4.259356, 15.94989], [5.677008, 3e-06, 1.992679], [5.677, -6e-06, 9.967625], [5.676992, -1.5e-05, 17.942571], [2.838496, 2.838505, 1.993209], [2.838488, 2.838496, 9.968155], [2.83848, 2.838487, 17.943101], [1.419316, 1.419319, 3.987472], [1.419308, 1.41931, 11.962418], [1.4193, 1.419301, 19.937364], [4.257709, 1.419295, 3.987473], [4.257701, 1.419286, 11.962419], [4.257693, 1.419277, 19.937365], [1.419282, 4.257695, 3.987473], [1.419274, 4.257686, 11.962419], [1.419266, 4.257677, 19.937365], [4.257676, 4.257671, 3.987474], [4.257668, 4.257662, 11.96242], [4.25766, 4.257653, 19.937366], [5.676983, -1.2e-05, 5.982267], [5.676975, -2.1e-05, 13.957213], [2.838496, 2.838486, 5.981737], [2.838488, 2.838477, 13.956683], [2.83848, 2.838468, 21.931629], [0.0, 0.0, -0.0], [5.676992, -9e-06, 7.974946], [5.676984, -1.8e-05, 15.949892], [2.838492, 2.838491, 7.974946], [2.838484, 2.838482, 15.949892], [5.676996, -5e-06, 3.987473], [5.676988, -1.4e-05, 11.962419], [5.67698, -2.3e-05, 19.937365], [2.838496, 2.838495, 3.987473], [2.838488, 2.838486, 11.962419], [2.83848, 2.838477, 19.937365], [2.838506, -3e-06, 1.996856], [2.838498, -1.2e-05, 9.971802], [2.83849, -2.1e-05, 17.946748], [5.677, 2.838496, 1.996844], [5.676992, 2.838487, 9.97179], [5.676984, 2.838478, 17.946736], [2.838486, -7e-06, 5.97809], [2.838478, -1.6e-05, 13.953036], [5.676992, 2.838494, 5.978102], [5.676984, 2.838485, 13.953048], [5.676976, 2.838476, 21.927994], [1.190566, 1.587067, 23.568084], [1.207722, 1.571577, 31.597374], [1.224878, 1.556087, 39.626664], [4.106575, 1.184627, 24.318083], [4.123731, 1.169137, 32.347373], [4.140887, 1.153647, 40.376663], [4.102308, 1.188524, 0.379659], [1.578959, 4.484579, 23.558764], [1.596115, 4.469089, 31.588054], [1.613271, 4.453599, 39.617344], [4.494969, 4.082139, 24.308764], [4.512125, 4.066649, 32.338054], [4.529281, 4.051159, 40.367344], [4.490702, 4.086036, 0.37034], [0.518561, 0.124645, 25.888562], [0.535717, 0.109155, 33.917852], [0.552873, 0.093665, 41.947142], [2.330229, 2.978498, 25.938023], [2.347385, 2.963008, 33.967313], [2.364541, 2.947518, 41.996603], [1.159711, 1.681266, 28.342974], [1.176867, 1.665776, 36.372264], [1.194023, 1.650286, 44.401554], [4.000377, 1.13045, 27.550261], [4.017533, 1.11496, 35.579551], [4.034689, 1.09947, 43.608841], [1.702313, 4.523266, 28.355877], [1.719469, 4.507776, 36.385167], [1.736625, 4.492286, 44.414457], [4.542979, 3.97245, 27.563164], [4.560135, 3.95696, 35.592454], [4.577291, 3.94147, 43.621744], [5.166973, 5.544561, 21.988286], [5.184129, 5.529071, 30.017576], [5.201285, 5.513581, 38.046866], [5.218441, 5.498091, 46.076156], [3.372461, 2.675218, 29.968115], [3.389617, 2.659728, 37.997405], [3.406773, 2.644238, 46.026695], [5.681267, -0.003897, 23.938424], [5.698423, -0.019387, 31.967714], [5.715579, -0.034877, 39.997004], [2.842767, 2.834603, 23.938424], [2.859923, 2.819113, 31.967714], [2.877079, 2.803623, 39.997004], [2.8385, 2.8385, 0.0], [5.689845, -0.011642, 27.953069], [5.707001, -0.027132, 35.982359], [5.724157, -0.042622, 44.011649], [2.851345, 2.826858, 27.953069], [2.868501, 2.811368, 35.982359], [2.885657, 2.795878, 44.011649], [2.900471, 5.469027, 25.915908], [2.917627, 5.453537, 33.945198], [2.934783, 5.438047, 41.974488], [5.644198, 2.610927, 25.909619], [5.661354, 2.595437, 33.938909], [5.67851, 2.579947, 41.968199], [2.785064, 0.200179, 21.96094], [2.80222, 0.184689, 29.99023], [2.819376, 0.169199, 38.01952], [2.836532, 0.153709, 46.04881], [0.058492, 3.042789, 29.996519], [0.075648, 3.027299, 38.025809], [0.092804, 3.011809, 46.055099]]}, "structure_after_relaxing_A": {"symbols": ["O", "O", "O", "O", "O", "O", "O", "O", "O", "O", "O", "O", "O", "O", "O", "O", "O", "O", "O", "O", "O", "O", "O", "O", "O", "O", "O", "O", "O", "O", "O", "O", "O", "Ta", "Ta", "Ta", "Nb", "Nb", "Nb", "Nb", "Nb", "Nb", "Nb", "Nb", "K", "K", "K", "K", "K", "K", "K", "K", "K", "K", "K", "O", "O", "O", "O", "O", "O", "O", "O", "O", "O", "O", "O", "O", "O", "O", "O", "O", "O", "O", "O", "O", "O", "O", "O", "O", "O", "O", "O", "O", "O", "O", "O", "O", "O", "O", "O", "O", "O", "O", "Ga", "Ga", "Ga", "Sc", "Sc", "Sc", "Sc", "Sc", "Sc", "Sc", "Sc", "Sc", "Sc", "La", "La", "La", "La", "La", "La", "La", "La", "La", "La", "La", "La", "La"], "cell": [[5.677, 0.0, 0.0], [0.0, 5.677, 0.0], [0.055735, -0.050367, 48.026294]], "positions": [[1.302669, 1.453317, -0.413706], [1.417634, 1.417617, 7.974948], [1.385806, 1.414374, 15.936604], [4.259357, 1.417625, 7.974945], [4.22927, 1.420879, 15.969129], [1.432697, 4.387039, -0.420375], [1.417627, 4.259357, 7.974947], [1.389359, 4.257342, 15.933253], [4.25935, 4.259365, 7.974944], [4.223815, 4.251125, 15.970112], [5.811574, 0.008026, 1.955861], [5.677, -6e-06, 9.967625], [5.717412, -0.023477, 17.944253], [2.701047, 2.846948, 2.080862], [2.838488, 2.838496, 9.968155], [2.755105, 2.817888, 17.944919], [1.385336, 1.406446, 4.043309], [1.419308, 1.41931, 11.962418], [1.451366, 1.338798, 20.08583], [4.241651, 1.421108, 3.960704], [4.257701, 1.419286, 11.962419], [4.239112, 1.36823, 19.839557], [1.382793, 4.275261, 4.043814], [1.419274, 4.257686, 11.962419], [1.471191, 4.274643, 20.098289], [4.240442, 4.265496, 3.961831], [4.257668, 4.257662, 11.96242], [4.253437, 4.234038, 19.87532], [5.647236, 0.002277, 5.990994], [5.676975, -2.1e-05, 13.957213], [2.834483, 2.840517, 6.005168], [2.838488, 2.838477, 13.956683], [3.036416, 2.695736, 21.833034], [-0.046224, 0.028304, 0.04022], [5.676992, -9e-06, 7.974946], [5.773615, 0.006394, 15.957768], [2.838492, 2.838491, 7.974946], [2.92844, 2.845323, 15.93967], [5.818751, 0.003067, 4.040162], [5.676988, -1.4e-05, 11.962419], [5.64768, 0.118338, 19.974221], [2.973289, 2.84211, 3.962484], [2.838488, 2.838486, 11.962419], [2.855214, 2.966659, 19.930348], [2.886187, 0.002964, 2.025911], [2.838498, -1.2e-05, 9.971802], [2.849505, 0.028669, 17.918723], [5.693293, 2.843155, 2.020559], [5.676992, 2.838487, 9.97179], [5.70045, 2.863946, 17.932758], [2.876141, 0.001783, 6.000688], [2.838478, -1.6e-05, 13.953036], [5.704963, 2.840123, 6.003192], [5.676984, 2.838485, 13.953048], [5.699743, 2.915257, 22.028609], [1.380986, 1.434375, 23.72685], [1.207722, 1.571577, 31.597374], [1.224121, 1.554361, 39.621934], [4.185519, 1.208488, 24.187266], [4.123731, 1.169137, 32.347373], [4.138326, 1.155408, 40.366615], [4.233875, 1.337689, 0.02419], [1.657563, 4.508526, 23.642649], [1.596115, 4.469089, 31.588054], [1.609731, 4.451036, 39.609934], [4.470577, 4.164697, 24.27372], [4.512125, 4.066649, 32.338054], [4.522816, 4.052595, 40.357955], [4.364987, 4.23295, 0.013214], [0.494271, 0.102754, 25.92403], [0.535717, 0.109155, 33.917852], [0.535574, 0.083558, 41.912668], [2.363728, 2.994233, 25.933186], [2.347385, 2.963008, 33.967313], [2.368789, 2.946962, 41.972108], [1.168097, 1.693112, 28.330408], [1.176867, 1.665776, 36.372264], [1.140085, 1.68678, 44.315954], [4.003162, 1.136264, 27.534443], [4.017533, 1.11496, 35.579551], [4.000218, 1.061852, 43.626749], [1.71922, 4.535741, 28.354654], [1.719469, 4.507776, 36.385167], [1.785628, 4.540813, 44.328516], [4.577677, 3.954478, 27.565133], [4.560135, 3.95696, 35.592454], [4.610097, 3.89644, 43.647507], [5.389259, 5.661278, 21.880528], [5.185408, 5.533915, 30.019448], [5.201285, 5.513581, 38.046866], [5.308552, 5.554507, 45.991497], [3.377096, 2.677328, 29.967898], [3.389617, 2.659728, 37.997405], [3.310141, 2.667081, 45.980438], [5.755333, -0.031882, 23.983973], [5.698423, -0.019387, 31.967714], [5.70835, -0.035848, 39.976834], [2.842021, 2.844673, 23.941352], [2.859923, 2.819113, 31.967714], [2.877378, 2.803031, 39.981501], [2.834911, 2.878756, 0.019012], [5.69061, -0.003507, 27.954765], [5.707001, -0.027132, 35.982359], [5.740607, -0.05971, 43.94914], [2.867937, 2.842019, 27.950077], [2.868501, 2.811368, 35.982359], [2.861923, 2.789006, 43.980985], [2.893698, 5.512739, 25.883402], [2.917627, 5.453537, 33.945198], [2.922967, 5.43331, 41.953288], [5.665826, 2.638814, 25.874806], [5.661354, 2.595437, 33.938909], [5.681298, 2.575148, 41.946406], [2.827658, 0.173328, 22.120742], [2.802227, 0.191656, 29.987025], [2.819376, 0.169199, 38.01952], [2.881609, 0.115966, 46.004287], [0.065196, 3.047251, 29.983566], [0.075648, 3.027299, 38.025809], [0.013495, 2.925914, 46.007792]]}}, "run_times": ["r²SCAN relaxation of a strained layer in the DFT code, 4 runs (20 atoms): 49 to 59 s each on 16 vCPUs (AMD EPYC, Intel Xeon).", "r²SCAN bands and permittivity of a strained layer in the DFT code, 2 runs (20 atoms): 55 to 166 s each on 16 vCPUs (Intel Xeon).", "r²SCAN, HSE06, dielectric-dependent hybrid and spin–orbit levels of a strained layer in the DFT code, 2 runs (20 atoms): 123 to 189 s each on 16 vCPUs (AMD EPYC, Intel Xeon).", "r²SCAN relaxation of the superlattice (120 atoms): 397 s on 16 vCPUs (Intel Xeon)."]}